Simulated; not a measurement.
{"formula": "MgCdSn2As4", "space_group": "I-4", "property": "Raman spectrum", "method": {"name": "harmonic modes at Γ, from force constants by displacements in r²SCAN+rVV10, and Born charges and Raman tensors by perturbation theory in r²SCAN, with Placzek's formula for a powder's areas at 532 nm and 300 K, off resonance", "program": "The DFT code, with our own scripts for the modes, their symmetries and their areas", "known_error": "In our tests on 40 insulators, half of 110 measured Raman lines were met within 1.4%, and nine in ten within 7%."}, "notes": ["Strongest means of largest area. Widths aren't calculated, and a narrow line may stand taller.", "Stability away from Γ wasn't calculated.", "The values leave out spin–orbit coupling."], "caution": "Some of these results are doubtful; see the notes after them.", "structure": {"cell": {"a": 6.094, "c": 11.909}, "sites": [["Mg", "2a", 0, 0, 0], ["Cd", "2c", 0, 0.5, 0.25], ["Sn", "2b", 0, 0, 0.5], ["Sn", "2d", 0, 0.5, 0.75], ["As", "8g", 0.2469, 0.2521, 0.8765]], "relaxed_in": "r²SCAN+rVV10", "starting_structure": "a calculated one from the Open Quantum Materials Database"}, "values": {"lines_allowed_by_symmetry": 15, "strongest_line_cm-1": null, "strongest_line_percent_of_area": null, "strongest_line_efficiency_1e-9_per_cm_per_sr": null, "total_efficiency_1e-9_per_cm_per_sr": null, "lines": [{"frequency_cm-1": 52, "symmetry": "E", "area_percent_of_strongest": null, "kinetic_energy_and_motion": "As 40%, Cd 33%, Sn 22%"}, {"frequency_cm-1": 62, "symmetry": "B", "area_percent_of_strongest": null, "kinetic_energy_and_motion": "Cd 49%, Sn 28%, As 23%"}, {"frequency_cm-1": 83, "symmetry": "E", "area_percent_of_strongest": null, "kinetic_energy_and_motion": "Sn 46%, As 39%"}, {"frequency_cm-1": 91, "symmetry": "B", "area_percent_of_strongest": null, "kinetic_energy_and_motion": "As 44%, Sn 39%, Mg 17%"}, {"frequency_cm-1": 162, "symmetry": "E", "area_percent_of_strongest": null, "kinetic_energy_and_motion": "Cd 35%, As 34%, Sn 23%"}, {"frequency_cm-1": 174, "symmetry": "A", "area_percent_of_strongest": null, "kinetic_energy_and_motion": "As 100%"}, {"frequency_cm-1": 177, "symmetry": "B", "area_percent_of_strongest": null, "kinetic_energy_and_motion": "Sn 36%, As 31%, Cd 30%"}, {"frequency_cm-1": 182, "symmetry": "A", "area_percent_of_strongest": null, "kinetic_energy_and_motion": "As 100%"}, {"frequency_cm-1": 194, "symmetry": "A", "area_percent_of_strongest": null, "kinetic_energy_and_motion": "As 100%; stretches Sn–As"}, {"frequency_cm-1": 214, "symmetry": "E", "area_percent_of_strongest": null, "kinetic_energy_and_motion": "As 54%, Sn 38%; stretches Sn–As"}, {"frequency_cm-1": 216, "symmetry": "B", "area_percent_of_strongest": null, "kinetic_energy_and_motion": "As 62%, Sn 32%; stretches Sn–As"}, {"frequency_cm-1": 226, "symmetry": "E", "area_percent_of_strongest": null, "kinetic_energy_and_motion": "As 64%, Sn 36%; stretches Sn–As"}, {"frequency_cm-1": 230, "symmetry": "B", "area_percent_of_strongest": null, "kinetic_energy_and_motion": "As 69%, Sn 30%; stretches Sn–As"}, {"frequency_cm-1": 286, "symmetry": "E", "area_percent_of_strongest": null, "kinetic_energy_and_motion": "Mg 75%, As 24%; stretches Mg–As"}, {"frequency_cm-1": 293, "symmetry": "B", "area_percent_of_strongest": null, "kinetic_energy_and_motion": "Mg 73%, As 27%; stretches Mg–As"}], "optical_modes_by_where_symmetry_allows_them": {"Raman": "3A", "Raman and infrared": "6B + 6E"}, "mean_electronic_permittivity": 11.48}, "ground_state": {"method": "r²SCAN+rVV10", "program": "dft", "energy_above_hull_meV_per_atom": 0, "magnetic_order": "none"}, "notes_on_the_results": {"notes": ["In r²SCAN+rVV10 the least direct gap is only 0.55 eV, which is too small for us to rely on a response of third order. So the lines' areas are unsettled, and nothing that rests on them counts as a value.", "By the unsettled areas, the line of largest area, at 182 cm⁻¹ and of symmetry A, has an efficiency of 6775 × 10⁻⁹ per cm and steradian, and 28% of the area of all the transverse lines. Together, they have 24614 in the same unit.", "With a least direct gap of only 0.55 eV in r²SCAN+rVV10, the Raman strengths are rough, and in our test a gap of 1.2 eV gave ZnO the wrong strongest line. They grow fast as a gap narrows, so any error in the gap shows in them, and a laser of 2.33 eV that is near the real gap, or above it, gives other strengths, by resonance.", "Polar modes are given at their transverse frequencies, with only the Raman area that is scattered within about 15 cm⁻¹ of those. Their longitudinal and oblique waves scatter at other frequencies, up to 299 cm⁻¹, and are left out of the lines, the total and the shares.", "The remaining notes are on the crystal's structure and ground state.", "At its size, the gap in r²SCAN+rVV10 is typically 20 to 40% too narrow, by our tests, and can be under half the real one."]}, "run_times": {"this_property": ["r²SCAN+rVV10 finite-difference Γ-point phonons with their ground state (8 atoms, 200 k-points): 1.8 min on 16 vCPUs (AMD EPYC).", "r²SCAN DFPT permittivity and Born charges with their ground state (8 atoms, 200 k-points, further k-points of its own for the field's response): 1.8 min on 16 vCPUs (AMD EPYC).", "r²SCAN DFPT Raman tensors and χ⁽²⁾ with their ground state (8 atoms, 4×4×4 k-mesh, 7×7×7 k-mesh for the density and further k-points of its own for the field's response): 29 min on 16 vCPUs (AMD EPYC).", "Together these used 8.6 vCPU-hours."]}}